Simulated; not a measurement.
{"step": "Si–Si + HF → Si–F + H–Si", "site": "a vacancy of O", "place": "1.4 Å into the Si from interface 1, Si(001) under SiO₂", "stack": "SiO₂ on Si(001) (model 2)", "series": ["the reactions of one O vacancy (at O238, a vacancy of O) in a stack of SiO₂ on Si(001) (model 2), by the reagent"], "model": "The clean cell has 257 atoms and is 12.2 × 12.2 Å in the plane. It repeats 18 Å of Si and 12 Å of amorphous SiO₂, with no vacuum. In the plane the Si has r²SCAN's lattice constant (a = 5.444 Å). The film is one small, fully bonded network of about 2.2 g/cm³, which stands in for the glass. The channel's atoms with one, two and three bonds to O number 5, 4 and 3 at interface 1, and 3, 4 and 5 at interface 2. The cell is one of 48 networks that were annealed by switching bonds under a model of springs, with six H atoms on chosen sorts of site. The learned potential PET-MAD relaxed the lowest, and r²SCAN chose among eight for a low energy, a clean gap, a small field in the channel and a usual density. The cell was aged until 47 anneals and pushes with PET-MAD proposed nothing that r²SCAN put 0.01 eV lower. r²SCAN then relaxed its atoms and its period. A real interface has many local structures, and this is only one.", "method": "Plane-wave PAW DFT in our DFT code, with waves that fade out about a cutoff of 510 eV and end at 561, the one k-point (¼, ¼, ¼) and 0.01 eV of Gaussian smearing. A model of springs sketched routes for this step, with its possible partners and the sides from which they meet. A learned potential followed those, and proposed 3 routes. The meta-GGA r²SCAN took a single point at each one's top, and relaxed the ends of each, with all atoms free in a fixed lattice. It ran a climbing-image nudged elastic band of five inner images on 1 of them. That path dipped under an end, so it was run again from the dip. The screened hybrid HSE06 then relaxed that route's ends and band again. The values in the double range-separated hybrid HISS are single points on HSE06's structures. The values in r²SCAN+rVV10 and the GGA RPBE are single points on r²SCAN's structures. The periodic images of each stage's fitted dipole are removed by this study's own model of layered dielectrics. Every functional's start, top and end were solved with a search for lower electronic states. This is one step at one site of one model, and another mechanism can be lower. The energies have no vibrations, tunnelling or temperature.", "known_errors": "Against 10 measured activation energies of H₂'s reaction with dangling bonds and of the H's loss, with zero-point terms, HSE06 was 0.35 eV off on average (16% of their size). That missed our marks, but beat predicting no change between like cases. The others' mean misses were: HISS 0.36 eV (17%), r²SCAN 0.39 eV (18%). At the Si and Ge of a channel, its barriers counted from H₂ in the gas were on average 0.33 eV too low (21%), and its energies to free an H atom 0.48 eV too high (18%). Some of the measured barriers count from H₂ dissolved in the oxide, which could move that first error by 0.1 eV (6%) either way. Those are all in Si, SiGe, SiC or SiO₂, and no other material's, passivant's or step's energy was checked. In 162 cases drawn at random, a wider search from another seed found a top over 0.1 eV lower in r²SCAN for 11, by up to 1.05 eV (65% of its barrier). In 124 cases, VASP's r²SCAN barrier on the same structures differed by 0.01 eV on average (0.9%). A site alone was relaxed once from the clean stack's structure, with no search for lower forms. ", "notes": ["In HSE06 and r²SCAN an atom over 5 Å away moves by over 0.4 Å between the ends, so the energies may include a change in the stack itself."], "conventions": "The reaction energy is the end's less the start's. Each is this route's own local minimum, with the reactants or the products side by side, and their lowest form can lie well under it. Atoms keep their numbers in the clean stack, but for added ones and the site's own H, which follow those, and z runs across the layers. Each near atom is given in one periodic image, so a bond may cross the cell's edge. An IAO charge is an atom's charge in our DFT code's intrinsic atomic orbitals.", "bonds_in_HSE06": {"broken": ["Si5–Si128", "F258–H259"], "formed": ["Si5–F258", "Si128–H259"]}, "barrier_eV": {"HSE06": 1.61, "HISS": 1.76, "r²SCAN": 1.49, "r²SCAN+rVV10": 1.49, "RPBE": 1.38}, "reverse_barrier_eV": {"HSE06": 1.91, "HISS": 2.17, "r²SCAN": 1.92, "r²SCAN+rVV10": 1.91, "RPBE": 1.6}, "reaction_energy_eV": {"HSE06": -0.3, "HISS": -0.41, "r²SCAN": -0.43, "r²SCAN+rVV10": -0.43, "RPBE": -0.22}, "eV over the neutral site alone and HF in the gas": {"start": {"HSE06": -0.09, "HISS": -0.13, "r²SCAN": -0.3, "r²SCAN+rVV10": -0.46, "RPBE": 0.25}, "top": {"HSE06": 1.52, "HISS": 1.63, "r²SCAN": 1.19, "r²SCAN+rVV10": 1.03, "RPBE": 1.62}, "end": {"HSE06": -0.38, "HISS": -0.54, "r²SCAN": -0.73, "r²SCAN+rVV10": -0.88, "RPBE": 0.03}}, "agreement_of_the_functionals": {"spread_of_the_barrier": "0.38 eV, or 24% of HSE06's barrier", "all_give_the_reaction_energy_one_sign": true}, "paths": {"HSE06": {"distance_along_it_angstrom": [0.0, 1.0, 1.87, 2.99, 4.17, 5.09, 6.14], "uncorrected_energy_eV": [0.0, 0.23, 0.35, 0.72, 1.61, 0.08, -0.3], "lengths_angstrom": {"Si5–Si128": [2.45, 2.45, 2.49, 2.63, 2.99, 3.41, 3.77], "Si5–F258": [3.38, 3.2, 3.21, 2.88, 2.02, 1.64, 1.62], "Si128–H259": [3.95, 3.17, 2.56, 2.23, 1.84, 1.48, 1.48], "F258–H259": [0.94, 0.92, 0.93, 0.94, 1.09, 1.84, 2.03]}}, "r²SCAN": {"distance_along_it_angstrom": [0.0, 0.98, 1.78, 2.79, 4.05, 5.11, 6.2], "uncorrected_energy_eV": [0.0, 0.22, 0.34, 0.61, 1.49, -0.1, -0.43], "lengths_angstrom": {"Si5–Si128": [2.46, 2.46, 2.49, 2.6, 2.96, 3.42, 3.79], "Si5–F258": [3.35, 3.19, 3.24, 2.95, 2.05, 1.64, 1.62], "Si128–H259": [3.88, 3.15, 2.58, 2.26, 1.82, 1.48, 1.48], "F258–H259": [0.95, 0.93, 0.93, 0.94, 1.12, 1.94, 2.05]}}}, "hydrogen's_vibrations_in_r²SCAN": {"moving_atoms_with_all_others_held": ["H259"], "harmonic_modes_per_cm": {"start": [679, 851, 3333], "top": ["445i", 777, 1125], "end": [539, 685, 2213]}, "zero_point_energy_to_add_eV": {"barrier": {"H": -0.184, "D": -0.13}, "reverse_barrier": {"H": -0.095, "D": -0.067}, "reaction_energy": {"H": -0.088, "D": -0.063}}}, "rates": {"about": "Estimates as (kT/h) exp(−barrier/kT), with any zero-point term above, and with no entropy or tunnelling. They are for atoms that already lie as at that end, so the supply of a reactant isn't in them. A barrier under 0.15 eV has none, nor has a path with no top between its ends, or an end that is held or that lies over a dip. The isotope ratio is from the harmonic partition functions of the modes above. An error of 0.1 eV is a factor of 18 at 125 °C, and of 6 at 400 °C.", "forward at 125 °C": {"log10_per_second": {"HSE06": -5.1, "HISS": -7.0, "r²SCAN": -3.6, "r²SCAN+rVV10": -3.6, "RPBE": -2.2}, "spread_in_decades": 4.8, "rate_over_that_with_D_for_every_moving_H": 5.0}, "forward at 400 °C": {"log10_per_second": {"HSE06": 2.5, "HISS": 1.3, "r²SCAN": 3.4, "r²SCAN+rVV10": 3.4, "RPBE": 4.2}, "spread_in_decades": 2.9, "rate_over_that_with_D_for_every_moving_H": 2.7}, "reverse at 125 °C": {"log10_per_second": {"HSE06": -10.1, "HISS": -13.3, "r²SCAN": -10.2, "r²SCAN+rVV10": -10.1, "RPBE": -6.1}, "spread_in_decades": 7.2, "rate_over_that_with_D_for_every_moving_H": 2.5}, "reverse at 400 °C": {"log10_per_second": {"HSE06": -0.4, "HISS": -2.4, "r²SCAN": -0.5, "r²SCAN+rVV10": -0.4, "RPBE": 1.9}, "spread_in_decades": 4.3, "rate_over_that_with_D_for_every_moving_H": 1.9}}, "electrons_in_HSE06": {"gap of Si, eV": 1.13, "start": {"iao_charges": {"F258": -0.51, "H259": 0.45, "Si5": 0.57, "Si128": -0.13}}, "top": {"iao_charges": {"F258": -0.47, "H259": 0.3, "Si5": 0.8, "Si128": -0.31}}, "end": {"iao_charges": {"F258": -0.54, "H259": -0.06, "Si5": 1.04, "Si128": -0.02}}}, "ends_in_HSE06": {"start": [{"atom": "F258", "bonds_angstrom": {"H259": 0.945}}, {"atom": "H259", "bonds_angstrom": {"F258": 0.945}}, {"atom": "Si5", "bonds_angstrom": {"O226": 1.639, "Si111": 2.433, "Si128": 2.45, "Si120": 2.48}, "bond_angles_degrees": [99.0, 106.4, 112.1, 112.5, 112.9, 112.9]}, {"atom": "Si128", "bonds_angstrom": {"Si131": 2.34, "Si119": 2.349, "Si114": 2.391, "Si5": 2.45}, "bond_angles_degrees": [94.7, 98.4, 105.4, 107.9, 112.2, 138.0]}], "end": [{"atom": "F258", "bonds_angstrom": {"Si5": 1.615}}, {"atom": "H259", "bonds_angstrom": {"Si128": 1.479}}, {"atom": "Si5", "bonds_angstrom": {"F258": 1.615, "O226": 1.635, "Si120": 2.366, "Si111": 2.451}, "bond_angles_degrees": [99.5, 100.1, 106.3, 110.7, 118.7, 119.4]}, {"atom": "Si128", "bonds_angstrom": {"H259": 1.479, "Si131": 2.291, "Si114": 2.314, "Si119": 2.357}, "bond_angles_degrees": [98.1, 101.3, 107.9, 113.3, 116.4, 117.4]}]}, "near_atoms_in_HSE06_angstrom": {"start": {"H259": [-0.78, 0.16, 2.25], "F258": [-1.12, -0.35, 1.54], "Si128": [0.78, -0.74, -1.27], "Si5": [-0.28, 1.46, -1.18], "Si131": [1.67, -2.3, 0.23], "O191": [0.81, -2.58, 1.57], "O226": [-0.4, 2.03, 0.35], "Si119": [-0.9, -1.89, -2.43], "O183": [-2.79, -2.29, 0.42], "O207": [-0.16, 0.84, 3.59], "O221": [3.13, -1.75, 0.75], "Si153": [-1.41, 2.98, 1.16], "Si120": [-2.44, 1.53, -2.4], "Si111": [1.46, 2.77, -2.27], "Si114": [2.79, -0.53, -2.55], "O215": [-2.93, 2.42, 1.07], "Si154": [0.05, -2.81, 2.96], "O225": [-0.78, 3.1, 2.64], "O189": [-1.53, -2.89, 2.7], "Si109": [-1.62, -0.14, -3.83], "Si170": [0.39, 2.37, 3.47], "Si161": [-2.93, -2.48, 2.02], "O235": [0.33, -1.67, 4.05], "Si127": [3.52, 2.67, -0.97], "O256": [-3.98, 1.09, -1.84], "Si102": [2.12, 1.21, -3.9], "O247": [-3.58, -1.21, 2.78], "Si168": [4.54, 0.51, -1.28], "Si163": [0.11, -0.26, 4.76], "Si123": [2.03, -4.42, -0.94], "Si104": [3.37, -2.47, -3.75], "Si107": [-2.72, 3.61, -3.53]}, "top, those over 0.1 Å from the start": {"H259": [0.0, 0.0, 0.0], "F258": [-0.78, 0.59, 0.49], "Si128": [0.92, -0.89, -1.31], "Si5": [-0.46, 1.75, -1.12], "Si131": [1.73, -2.45, 0.21], "O191": [0.75, -2.53, 1.49], "O226": [-0.63, 3.0, -0.08], "O183": [-2.75, -2.19, 0.4], "O221": [3.17, -1.89, 0.76], "Si153": [-1.62, 3.19, 1.18], "O215": [-2.97, 2.31, 1.03], "O225": [-0.77, 3.02, 2.52], "O189": [-1.55, -2.6, 2.71], "Si161": [-2.97, -2.31, 2.0], "O235": [0.45, -1.68, 4.05], "O247": [-3.62, -1.02, 2.74], "Si123": [2.08, -4.58, -0.9]}, "end, those over 0.1 Å from the start": {"H259": [1.03, -0.03, -0.41], "F258": [-0.67, 0.99, 0.04], "Si128": [1.13, -1.22, -1.29], "Si5": [-0.68, 2.08, -1.14], "Si131": [1.88, -2.71, 0.28], "O226": [-0.96, 3.43, -0.26], "O221": [3.29, -2.07, 0.81], "Si153": [-1.69, 3.31, 1.18], "Si120": [-2.55, 1.57, -2.5], "Si114": [2.93, -0.64, -2.63], "O225": [-0.62, 2.94, 2.3], "O189": [-1.51, -2.52, 2.7], "Si170": [0.39, 2.29, 3.36], "Si161": [-2.96, -2.27, 2.03], "O235": [0.51, -1.68, 4.04], "O247": [-3.59, -0.97, 2.76], "Si123": [2.16, -4.79, -0.86], "Si104": [3.43, -2.58, -3.79], "Si107": [-2.79, 3.63, -3.61]}}, "run_times": ["r²SCAN relaxation in our DFT code (257 atoms): 65 s on 16 vCPUs (AMD EPYC).", "r²SCAN single point with a search for lower states in our DFT code, 5 runs (256 to 258 atoms): 107 to 185 s each on 16 vCPUs (AMD EPYC, Intel Xeon).", "sketches of the reaction's routes from a model of springs: 5 s on 2 vCPUs (Intel Xeon).", "searches for saddles and their ends with a learned potential, and not DFT (258 atoms): 52 s on one shared H100.", "r²SCAN single point in our DFT code, 3 runs (258 atoms): 31 to 110 s each on 16 vCPUs (AMD EPYC, Intel Xeon).", "r²SCAN relaxation of a reaction's end in our DFT code, 9 runs (256 to 258 atoms): 67 to 155 s each on 16 vCPUs (AMD EPYC, Intel Xeon).", "r²SCAN elastic band in our DFT code, 2 runs (258 atoms): 579 to 1,973 s each on 16 vCPUs (AMD EPYC, Intel Xeon).", "HSE06 relaxation in our DFT code (257 atoms): 22 s on one H200.", "HSE06 single point with a search for lower states in our DFT code, 2 runs (256 to 257 atoms): 33 to 37 s each on one H200.", "HSE06 relaxation of a reaction's end in our DFT code, 3 runs (256 to 258 atoms): 247 to 570 s each on 16 vCPUs (AMD EPYC, Intel Xeon).", "HSE06 elastic band in our DFT code (258 atoms): 4,092 s on 32 vCPUs (AMD EPYC 9755).", "HSE06 single point with a search for lower states in our DFT code, 3 runs (258 atoms): 838 to 1,237 s each on 32 vCPUs (AMD EPYC, AMD EPYC 9755, Intel Xeon).", "HISS single point with a search for lower states in our DFT code, 3 runs (258 atoms): 843 to 1,191 s each on 32 vCPUs (Intel Xeon).", "HISS single point with a search for lower states in our DFT code, 2 runs (256 to 257 atoms): 46 to 66 s each on one H200.", "RPBE single point with a search for lower states in our DFT code, 5 runs (256 to 258 atoms): 81 to 122 s each on 16 vCPUs (AMD EPYC, Intel Xeon).", "r²SCAN+rVV10 single point with a search for lower states in our DFT code, 5 runs (256 to 258 atoms): 90 to 162 s each on 16 vCPUs (AMD EPYC).", "r²SCAN displacements of hydrogen in our DFT code, 3 runs (258 atoms): 167 to 516 s each on 16 vCPUs (AMD EPYC, Intel Xeon)."]}